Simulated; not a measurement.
{"formula": "(NH4)2Co(H2P2O7)2·2H2O", "space_group": "P-1", "property": "magnetic ground state among collinear orders", "method": {"name": "r²SCAN+U+rVV10 (U = 2.3 eV on Co)", "program": "dft", "known_error": "On oxides and halides with a U in our tests, it told rightly whether a magnet has a net moment or is an antiferromagnet in 158 of 184, missed measured ordered moments by 0.3 μB on average, and gave an order to 10 of 11 that really have none. Its competing phases and elements may have used any of our builds. Put on one zero, their energies agreed within 0.13 meV per atom in nine of ten, but about one magnetic run in fifty ended in another state."}, "notes": ["The moments are spins alone, and a site's is that within a sphere whose radius is about 0.4 of its atom's shortest bond.", "In our tests on oxides, the gap in r²SCAN with a U missed measured ones by 0.5 eV on average, and was about as often too wide as too narrow."], "caution": "Some of these results are doubtful; see the notes after them.", "structure": {"cell": {"a": 6.951, "b": 7.195, "c": 7.746, "alpha": 79.55, "beta": 68.82, "gamma": 87.37}, "sites": [["N", "2i", 0.4229, 0.7887, 0.1951], ["H", "2i", 0.1066, 0.2096, 0.6613], ["H", "2i", 0.1237, 0.3427, 0.7997], ["H", "2i", 0.2476, 0.4755, 0.0411], ["H", "2i", 0.3235, 0.8946, 0.1762], ["H", "2i", 0.3633, 0.6608, 0.1951], ["H", "2i", 0.4411, 0.7843, 0.322], ["H", "2i", 0.4045, 0.2193, 0.4386], ["H", "2i", 0.4357, 0.1851, 0.9118], ["Co", "1a", 0, 0, 0], ["P", "2i", 0.146, 0.2341, 0.2718], ["P", "2i", 0.27, 0.7138, 0.7347], ["O", "2i", 0.0503, 0.2333, 0.7908], ["O", "2i", 0.0962, 0.7316, 0.6401], ["O", "2i", 0.1864, 0.1111, 0.124], ["O", "2i", 0.2095, 0.1572, 0.4359], ["O", "2i", 0.2454, 0.5171, 0.8501], ["O", "2i", 0.2532, 0.432, 0.1745], ["O", "2i", 0.262, 0.8735, 0.8369], ["O", "2i", 0.4648, 0.7303, 0.5503]], "relaxed_in": "r²SCAN+U+rVV10 (U = 2.3 eV on Co)", "starting_structure": "a measured one from the Crystallography Open Database"}, "values": {"magnetic_order": "ferromagnetic", "kind_of_order_is_decided_in_this_method": false, "net_moment_μB_per_formula_unit": 3.0, "magnetisation_T": 0.098, "site_moments_μB": {"Co": 2.64}, "list_of_orders": [{"order": "spins opposed in all of the Co–Co pairs at 6.95 Å, all at 7.20 Å and all at 7.75 Å", "energy_meV_per_magnetic_atom": -0.1}, {"order": "spins opposed in none of the Co–Co pairs at 6.95 Å, all at 7.20 Å and all at 7.75 Å", "energy_meV_per_magnetic_atom": -0.1}, {"order": "spins opposed in all of the Co–Co pairs at 6.95 Å, none at 7.20 Å and all at 7.75 Å", "energy_meV_per_magnetic_atom": 0.0}, {"order": "spins opposed in all of the Co–Co pairs at 6.95 Å, all at 7.20 Å and none at 7.75 Å", "energy_meV_per_magnetic_atom": 0.0}, {"order": "parallel spins", "energy_meV_per_magnetic_atom": 0}]}, "ground_state": {"method": "r²SCAN+U+rVV10", "program": "dft", "energy_above_hull_meV_per_atom": 1}, "notes_on_the_results": {"notes": ["By their coarse meshes of k-points, the list's energies can be several meV off.", "The lowest orders that were compared lie within 1 meV per magnetic atom of each other, so in this method the crystal would order only below about 10 K, if at all, unless other pairs of spins couple more strongly.", "Its volume ends 7% smaller than in the measured structure from which it began. The calculation leaves out thermal and zero-point expansion.", "The magnetic order is undecided, since the lowest states are too close to rank with confidence. One of them has opposed spins and no net moment, and the values are for another.", "This is the lowest state found from nine collinear starts. The list's distances and energies, per Co, are from rougher runs with fewer k-points, on the structure relaxed from parallel spins. With the full k-points, and relaxed only where that promised a gain, the best other state lies within 0.1 meV per Co of it. The list leaves out further states, from 0.0 up.", "The electrons with a U may settle in several states, and this is the lowest that a search found in this cell."]}}